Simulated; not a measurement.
{"formula": "BaTeO3", "space_group": "Pnma", "property": "orbital make-up of the electronic states", "method": {"name": "r²SCAN, with Löwdin's projections of the states", "program": "our DFT code", "known_error": "In our tests on 61 crystals, our DFT code and VASP agreed within 0.05 eV on a centre and 1 point on a share nine times in ten, but another choice of orbitals often changes a share by 10 to 60% of itself, and typically moves a centre by 0.1 eV, or by 0.3 for an early metal's d and 0.7 for a metal's p."}, "notes": ["Our DFT code projects the states on free atoms' orbitals, made orthogonal by Löwdin's method, and our own script averages over energy, so counts and shares are approximate.", "A shell's centre is the mean energy of the middle 80% of its filled states, over all its element's atoms, and its marks are the means around their 10% and 90% points. Its count includes its share of the bonds, so a formally empty shell has one too.", "What a shell has below the lowest energy that is counted, as in the 2s bands of N, O and F, is left out, so its count can be short.", "Energies are from the valence-band top, and states are counted down to −12 eV, or −17 for Ba 5p and Te 5s. A shell may have gaps between its marks, so its centre is a mean and needn't be a level. Weight in a distant band can pull a mark far out, and the centre too.", "The shares of the highest filled and the lowest empty state are means over any states that are degenerate with them. Those within 0.3 eV can differ, since a flatter band nearby can outweigh that state.", "The rest of the states lies in shells that aren't named, such as most elements' outer s, or in no orbital, as between the atoms. Most metals' empty p shells aren't projected on, so their neighbours' counts and shares take in part of that weight.", "The empty d shell of Ba is projected on for the shares, and not for the counts.", "The d shell of Ba is wide enough to take in part of the neighbours' states, so its weight in the filled states can be too high.", "These states are calculated without spin–orbit coupling, which would split Ba 5p and Te 5p.", "The remaining notes are on the crystal's structure and ground state.", "A crystal with this formula and space group has been made, but this one began from another, predicted structure, and needn't have the same arrangement of atoms.", "The gap in r²SCAN is typically 20 to 30% too narrow, by our tests."], "values": {"filled_shells": {"Ba 5p": {"electrons_per_atom": 5.9, "centre_eV": -10.93, "lower_mark_eV": -11.1, "upper_mark_eV": -9.9}, "Te 5s": {"electrons_per_atom": 1.3, "centre_eV": -7.96, "lower_mark_eV": -9.8, "upper_mark_eV": -0.8}, "Te 5p": {"electrons_per_atom": 2.0, "centre_eV": -3.98, "lower_mark_eV": -5.2, "upper_mark_eV": -1.6}, "O 2p": {"electrons_per_atom": 5.1, "centre_eV": -2.25, "lower_mark_eV": -5.1, "upper_mark_eV": -0.9}}, "shares_within_0.3_eV_of_the_valence_band_top_percent": {"O 2p": 70, "Te 5p": 12, "Te 5s": 12, "Ba 5d": 1, "the rest": 5}, "shares_within_0.3_eV_of_the_conduction_band_bottom_percent": {"Te 5p": 39, "Ba 5d": 20, "O 2p": 20, "the rest": 20}, "shares_of_the_highest_filled_state_percent": {"O 2p": 71, "Te 5s": 12, "Te 5p": 11, "the rest": 5}, "shares_of_the_lowest_empty_state_percent": {"Te 5p": 44, "O 2p": 18, "Ba 5d": 11, "the rest": 27}}, "structure": {"cell": {"a": 6.964, "b": 9.076, "c": 6.304}, "sites": [["Ba", "4a", 0, 0, 0], ["Te", "4c", 0.0109, 0.25, 0.4884], ["O", "4c", 0.0944, 0.25, 0.7704], ["O", "8d", 0.157, 0.0959, 0.3728]], "relaxed_in": "r²SCAN", "starting_structure": "a calculated one from the Open Quantum Materials Database"}, "ground_state": {"method": "r²SCAN", "program": "our DFT code", "energy_above_hull_meV_per_atom": 49, "magnetic_order": "none"}, "notes_on_the_results": {"notes": ["The highest energy at which Ba 5p holds most of the states is −10.66 eV, and the next band begins 1.30 eV above that.", "The remaining notes are on the crystal's structure and ground state.", "The crystal lies 49 meV per atom above another structure of this formula, a measured one (COD 1524714) in space group P2_1/m."]}, "run_times": {"this_property": ["Our DFT code, r²SCAN single point with density of states, 2 runs (20 atoms, 48 k-points, 432-point k-mesh for the density of states): 27 to 87 s each on 16 vCPUs.", "Of these, the runs added for the analysis of the shells (methods run: r²SCAN) used 23 vCPU-minutes.", "Of these, the runs added for the analysis of the band edges (methods run: r²SCAN) used 7.2 vCPU-minutes.", "A calculation may also rest on runs that weren't added for it."]}}